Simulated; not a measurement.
{"formula": "RbBiGeS4", "space_group": "P2_1/c", "property": "relaxed structure and ground state", "method": {"name": "rVV10", "program": "VASP 6.6.1", "in_general": "The crystal is relaxed with density functional theory in VASP, a plane-wave PAW code, using rVV10, a nonlocal van der Waals functional, with spin. DFT starts from a learned potential's guess (PET-MAD or PET-OMat) where that lies near the starting structure, and from the starting structure too where the guess goes far. A few collinear magnetic orders are tried wherever a moment survives, and the relaxation keeps the starting symmetry unless such an order lowers it. All this is at 0 K, for perfectly ordered crystals, without zero-point energy, spin–orbit coupling or a Hubbard U. VASP gives the energies, forces and stresses, and our own optimiser moves the atoms and the cell, with the stress corrected for the finite cutoff.", "caveats": ["Spin–orbit coupling, which is left out, may narrow or close this gap. In our tests on 266 insulators with bismuth, pooled over methods from PBE and r²SCAN to hybrids and G₀W₀, it took 0.45 eV off the gap in the median, and up to 1.7."]}, "structure": {"cell": {"a": 6.683, "b": 6.847, "c": 17.817, "beta": 108.3}, "sites": [["Rb", "4e", 0.2225, 0.2531, 0.4657], ["Bi", "4e", 0.2603, 0.2145, 0.2196], ["Ge", "4e", 0.2951, 0.7299, 0.8427], ["S", "4e", 0.0871, 0.7581, 0.4197], ["S", "4e", 0.0841, 0.6736, 0.717], ["S", "4e", 0.4694, 0.5137, 0.1342], ["S", "4e", 0.5021, 0.0017, 0.1431]], "relaxed_in": "rVV10", "starting_structure": "a measured one from the Crystallography Open Database", "before_relaxation": {"space_group": "P2_1/c", "cell": {"a": 6.586, "b": 6.856, "c": 17.981, "beta": 109.07}, "sites": [["Rb", "4e", 0.2097, 0.2431, 0.4646], ["Bi", "4e", 0.2653, 0.1829, 0.2193], ["Ge", "4e", 0.2988, 0.7263, 0.8437], ["S", "4e", 0.087, 0.7398, 0.4152], ["S", "4e", 0.0954, 0.6712, 0.719], ["S", "4e", 0.4796, 0.521, 0.1309], ["S", "4e", 0.4964, 0.0103, 0.1426]]}}, "values": {"volume_Å3_per_atom": 27.64, "density_g_per_cm3": 4.25, "formation_energy_eV_per_atom": -0.682, "band_gap_eV": 1.7, "least_direct_gap_eV": 1.74, "magnetic_order": "none"}, "measured": ["Measured at 153 K: a = 6.586 Å, b = 6.856 Å, c = 17.981 Å and β = 109.07° (Yao et al., Inorganic Chemistry, 2002; COD 4319064). The relaxed volume is 0.9% larger. In the measured cell, the relaxed fractional coordinates put every atom within 0.22 Å of its measured place."], "notes_on_the_results": {"notes": ["Relaxed RbBiGeS₄: space group P2_1/c, 28 atoms in the primitive cell, 27.64 Å³ per atom, 4.25 g/cm³", "Neighbours: Rb has 8 S at 3.29 to 3.60 Å. Bi has 7 S at 2.83 to 3.15 Å. Ge has 4 S (2 at 2.24, 1 at 2.25 and 1 at 2.27 Å) [GeS₄ tetrahedron, angles 103 to 117°]. S1 has 1 Ge at 2.24 Å, 1 Bi at 2.83 Å (Ge–S–Bi 88°) and 3 Rb (1 at 3.33, 1 at 3.54 and 1 at 3.60 Å). S2 has 1 Ge at 2.27 Å, 2 Bi at 2.90 and 2.97 Å and 1 Rb at 3.29 Å. S3 and S4 have 1 Ge at 2.24 to 2.25 Å, 2 Bi at 2.83 to 3.15 Å and 2 Rb at 3.46 to 3.55 Å. The shortest Bi–Ge distance is 3.50 Å and Rb–Ge 3.89 Å.", "Formation energy: −0.682 eV per atom, from bcc Rb (space group Im-3m), rhombohedral Bi (space group R-3m), Ge (space group Fd-3m) and orthorhombic S₈ (space group Fddd).", "Magnetism: no moments survive from a start with parallel spins.", "Band gap (rVV10): 1.70 eV, indirect, from Γ to the zone-boundary point k = (0.5, 0, 0). The least direct gap is 1.74 eV, at the zone-boundary point k = (0.5, 0, 0). Spin–orbit coupling, which is left out, may narrow or close this gap. In our tests on 266 insulators with bismuth, pooled over methods from PBE and r²SCAN to hybrids and G₀W₀, it took 0.45 eV off the gap in the median, and up to 1.7. Here k is in the reciprocal axes of the conventional cell."]}, "run_times": {"this_calculation": ["VASP, rVV10 single point, 2 runs (28 atoms): 4.6 min (9 k-points, spin-polarised, light settings) and 8.8 min (32 k-points) on 32 vCPUs (Intel Xeon).", "The learned potential PET-OMat, finite-difference Hessian to precondition DFT's relaxation (28 atoms): 14 s on 4 vCPUs (AMD EPYC).", "VASP, rVV10 relaxation (28 atoms, 9 k-points, 6 steps): 16 min on 32 vCPUs (AMD EPYC).", "VASP, rVV10 single point with band energies (28 atoms, 12 k-points, bands at 72 k-points): 26 min on 32 vCPUs (Intel Xeon).", "Together these used 30 vCPU-hours."]}}